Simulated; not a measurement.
{"fragment": "Sc(C2H4)Cp2", "formula": "ScC12H14", "abbreviations": {"Cp": "cyclopentadienyl, C5H5"}, "face": "Al₃Sc(111)", "about": "Part of a network of reactions for the thermal atomic layer deposition of Al3Sc on itself. The slab was cut from the crystal at rev-vdW-DF2's lattice (a = 4.094 Å), and is 7.3 Å thick, with its lowest 50% of atoms held and Al and Sc outermost. In rev-vdW-DF2 it had the lowest surface energy of 9 endings of 5 low-index faces that aren't polar, each in its smallest cell, at chemical potentials midway between those of the film's equilibria with its two neighbouring solids. In rev-vdW-DF2's tests of this slab with Cl, CO and an adatom, a finer k-mesh than the energies' moved an energy of adsorption by up to 0.03 eV (2.3%), a wider cell (where the site was the same) by 0.04 eV (2.8%), and more held layers by 0.11 eV (7.6%), where the percentages are of those energies' mean size.", "method": "Plane-wave PAW DFT. rev-vdW-DF2 made the structures and vibrations, from starts that learned potentials proposed, and r²SCAN+rVV10, optB88-vdW and RPBE are single points on those structures. optB88-vdW is close kin to rev-vdW-DF2, so their agreement shows little, and RPBE has no dispersion, so it binds large fragments too weakly. A star marks what is adsorbed. Each fragment is alone in its cell on a clean face, where a film that grows is crowded and rough. Energies are electronic, with no zero-point energy unless they say so. The slab is Al84Sc28, with its lowest 56 atoms held, in a cell of 2.03 nm² by 27.5 Å, with a dipole correction. Its k-mesh is 2×2 shifted for structures and 2×2 shifted for energies, which are extrapolated from a Gaussian smearing of 0.2 eV. Each energy had a search for lower electronic states. rev-vdW-DF2's also tested for a magnet, and the other methods have spin only where it found one. Free molecules and solids were relaxed in rev-vdW-DF2 too, in cells and meshes of their own, and each method has one cutoff for them and the slab. Atoms count as bonded within 1.22 times the sum of their covalent radii plus 0.1 Å, and hollows of different stacking aren't told apart. Wavenumbers are with the slab held still, so by the reduced mass the stretch of a bond to one of its atoms is too low, by up to about half where that atom is much the lighter.", "search": "The learned potential PET-MAD relaxed 112 starts, which were made by docking it at random sites. It then tried 96 changes to the lowest. Another learned potential relaxed 144 more starts. DFT relaxed 4 of the proposed structures.", "known_errors": ["Against 9 binding energies of H, O and small molecules on Ru, Rh and Ir, derived from measurements, the mean absolute error was 0.33 eV (29% of the mean size) in rev-vdW-DF2, 0.49 (43%) in r²SCAN+rVV10, 0.33 (29%) in optB88-vdW and 0.29 (25%) in RPBE. In rev-vdW-DF2, all of them were too strong. RPBE's error is mostly that of NH₃ and two alkanes, which it binds too weakly or not at all. In rev-vdW-DF2, 7 differences between them of over 0.2 eV (0.61 on average) were 25% off, and 100% had the right sign. So rev-vdW-DF2 missed our pass mark (0.2 eV and 25%, with differences under 50% off and 85% right in sign). Trends between faces are barely tested. No measured case had a halogen, a precursor or a large ligand, or was on Mo or a compound.", "In all 26 whole reactions that were checked against tabulated enthalpies (of metal halides, carbonyls and RuO₄), all four methods put the way from the gaseous precursor to the film too far uphill, by a mean 1.6 to 1.9 eV a molecule (47% to 57% of the mean size). Their spread doesn't show this error, and how it's shared among the steps is unknown.", "A random 75 early fragments were searched again, about three times as hard and from another seed. In rev-vdW-DF2 that found a state over 0.1 eV lower (3% of a mean formation energy) in 6 of them, by at most 0.8 eV. The larger ones among them had had about 50 to 65 starts on PET-MAD, where later ones have 112."], "first_starts_that_became_something_else_on_PET-MAD": {"ScCp2* + C2H4*": 14, "Sc(C2H4)(Cp)* + (Cp)*": 2, "Sc(cyclo[CCHCHCHCH])(C2H4)(Cp)* + H*": 1}, "formation_energy_eV": {"reaction": "Sc(solid) + 12 CH4(g) → Sc(C2H4)Cp2* + 17 H2(g)", "rev-vdW-DF2": 9.78, "r²SCAN+rVV10": 11.13, "optB88-vdW": 9.56, "RPBE": 12.67, "range": "3.11 eV, 29% of their mean size (1.57 eV without RPBE)", "signs": "agree"}, "in_rev-vdW-DF2": {"bonded": "C to 1 Al and 1 Sc; C to 1 Sc", "bonds_to_the_slab_Å": {"C2–Al(s)": [2.25], "C2–Sc(s)": [2.51], "C5–Sc(s)": [2.36]}, "own_bonds_Å": {"Sc1–C2": 2.5, "Sc1–C5": 2.29, "C2–C5": 1.5, "Sc1–C8": 2.48, "Sc1–C10": 2.51, "C8–C10": 1.42, "Sc1–C12": 2.49, "C10–C12": 1.42, "Sc1–C14": 2.46, "C12–C14": 1.42, "Sc1–C16": 2.45, "C8–C16": 1.42, "C14–C16": 1.42, "Sc1–C18": 2.46, "Sc1–C20": 2.49, "C18–C20": 1.42, "Sc1–C22": 2.51, "C20–C22": 1.42, "Sc1–C24": 2.48, "C22–C24": 1.42, "Sc1–C26": 2.46, "C18–C26": 1.42, "C24–C26": 1.42}, "bader_charge_e": -0.6, "bader_charges_e": {"Sc1": 1.69, "C2": -0.68, "C5": -0.49, "C8": -0.17, "C10": -0.14, "C12": -0.14, "C14": -0.16, "C16": -0.15, "C18": -0.16, "C20": -0.16, "C22": -0.13, "C24": -0.15, "C26": -0.14}, "work_function_eV": {"clean": 4.43, "with_it": 3.91}, "d_band_centre_of_the_bonded_atoms_when_clean_eV": 1.96, "largest_move_of_a_slab_atom_Å": 0.24, "wavenumbers_cm-1": "16 28 32 44 48 67 72 106 165 184 196 219 236 248 252 295 324 387 425 513 577 602 607 607 609 616 680 767 772 780 782 786 791 832 832 833 835 866 875 879 887 891 932 1003 1006 1007 1009 1024 1048 1050 1052 1054 1122 1123 1193 1247 1248 1349 1355 1357 1359 1361 1370 1425 1427 1428 1429 2860 2925 2931 3014 3096 3100 3111 3113 3125 3126 3134 3137 3149 3152", "poses_and_their_eV_above_it_on_the_structures_mesh": [["C to 1 Al and 1 Sc; C to 1 Sc", 0.0], ["Sc to 1 Al and 1 Sc; C to 1 Sc; C to 1 Al and 1 Sc", 0.08], ["Sc to 2 Al and 1 Sc; C to 1 Al and 1 Sc; H to 1 Sc (×2); C to 1 Al; C to 1 Sc", 0.33], ["Sc to 1 Al; C to 1 Al and 1 Sc; H to 1 Sc (×2)", 0.44]], "structure_Å": "Sc1 0.00 0.00 4.37; C2 -0.02 -0.29 1.89; H3 0.85 -0.91 2.14; H4 -0.96 -0.78 2.24; C5 0.10 1.12 2.38; H6 -0.78 1.78 2.28; H7 1.07 1.62 2.29; C8 2.06 -1.37 4.63; H9 2.12 -2.35 4.15; C10 2.49 -0.14 4.06; H11 2.93 -0.01 3.07; C12 2.24 0.88 5.00; H13 2.46 1.94 4.86; C14 1.66 0.30 6.16; H15 1.38 0.82 7.06; C16 1.55 -1.10 5.92; H17 1.16 -1.83 6.62; C18 -1.78 -1.06 5.70; H19 -1.57 -2.00 6.21; C20 -2.32 -0.91 4.40; H21 -2.61 -1.72 3.73; C22 -2.45 0.47 4.13; H23 -2.84 0.91 3.22; C24 -1.99 1.18 5.27; H25 -1.96 2.27 5.38; C26 -1.58 0.24 6.25; H27 -1.20 0.46 7.24; Sc(s) 0.13 1.40 0.03; Al(s) -0.45 -1.38 -0.02"}, "run_times": ["a search for a fragment's poses with the learned potential PET-MAD (139 atoms): 1,140 s on 16 vCPUs (AMD EPYC).", "relaxations with a learned potential, and not DFT (139 atoms): 32 s on one shared H100.", "rev-vdW-DF2 relaxation of a slab, 5 runs (112 to 139 atoms): 53 to 1,015 s each on 16 vCPUs (AMD EPYC, Intel Xeon).", "rev-vdW-DF2 single point on a slab, with a search for lower electronic states, 4 runs (112 to 139 atoms): 47 to 895 s each on 16 vCPUs (AMD EPYC, Intel Xeon).", "r²SCAN+rVV10 single point on a slab, with a search for lower electronic states, 2 runs (112 to 139 atoms): 153 to 297 s each on 16 vCPUs (AMD EPYC, Intel Xeon).", "optB88-vdW single point on a slab, with a search for lower electronic states, 2 runs (112 to 139 atoms): 37 to 163 s each on 16 vCPUs (AMD EPYC, Intel Xeon).", "RPBE single point on a slab, with a search for lower electronic states, 2 runs (112 to 139 atoms): 37 to 61 s each on 16 vCPUs (AMD EPYC, Intel Xeon).", "rev-vdW-DF2 force constants of an adsorbate by finite differences in the DFT code, 5 runs (139 atoms): 775 to 1,476 s each on 16 vCPUs (AMD EPYC, Intel Xeon)."]}